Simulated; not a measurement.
{"fragment": "SiH4", "formula": "SiH4", "covered_by": "Si*, 20 in the cell, or 12.6 a nm²", "face": "MnP-type RhSi(011)", "about": "Part of a network of reactions for the thermal atomic layer deposition of RhSi on itself. The slab was cut from the crystal at rev-vdW-DF2's lattice (a = 5.570, b = 3.107, c = 6.393 Å), and is 7.0 Å thick, with its lowest 50% of atoms held and Si outermost. In rev-vdW-DF2 it had the lowest surface energy of 38 endings of 9 low-index faces that aren't polar, each in its smallest cell, at chemical potentials midway between those of the film's equilibria with its two neighbouring solids. In rev-vdW-DF2's tests of this slab with Cl, CO and an adatom, a finer k-mesh than the energies' moved an energy of adsorption by up to 0.02 eV (1.2%), and more held layers by 0.05 eV (3.8%), where the percentages are of those energies' mean size. The film is taken to be this form of the crystal, though it may grow in another, or be amorphous.", "method": "Plane-wave PAW DFT in our DFT code. rev-vdW-DF2 made the structures and vibrations, from starts that learned potentials proposed, and r²SCAN+rVV10, optB88-vdW and RPBE are single points on those structures. optB88-vdW is close kin to rev-vdW-DF2, so their agreement shows little. RPBE has no dispersion, so it binds large fragments too weakly, to the slab and to each other. A star marks what is adsorbed. Energies are electronic, with no zero-point energy unless they say so. PET-MAD ran with D3 dispersion. The slab is Rh48Si48, with its lowest 48 atoms held, in a cell of 1.58 nm² by 27.5 Å, with a dipole correction. Its k-mesh is 2×2 shifted for structures and 2×2 shifted for energies, which are extrapolated from a Gaussian smearing of 0.2 eV. Each energy had a search for lower electronic states. rev-vdW-DF2's also tested for a magnet, and the other methods have spin only where it found one. In a bond or a structure the slab's atoms are marked (s) and the layer's (l), and z is from the slab's highest atom under the layer alone. Atoms count as bonded within 1.22 times the sum of their covalent radii plus 0.1 Å, and hollows of different stacking aren't told apart. Wavenumbers are with the slab held still, so by the reduced mass the stretch of a bond to one of its atoms is too low, by up to about half where that atom is much the lighter. The layer is held still too, so the stretch of a heavy atom's bond to one of its light atoms can be several times too low. The layer serves as the surface. Its atoms stay near their places in the lowest arrangement found in which all touch the slab, and none of the slab's moves by over about 1.8 Å. Each energy is taken against that layer alone. Whatever the equation names is added to the whole layer. Whether such a layer would form, or last at a process's temperature, isn't tested here.", "the_layer_alone_in_rev-vdW-DF2": {"copies_by_their_bonds": {"Si to 2 Rh and 1 Si": 8, "Si to 1 Rh and 1 Si": 7, "Si to 1 Si": 3, "Si to 2 Rh": 1, "Si to 1 Rh and 2 Si": 1}, "contacts_of_bonding_length_between_copies": {"Si–Si": 27}}, "known_errors": ["Against 9 binding energies of H, O and small molecules on Ru, Rh and Ir, derived from measurements, the mean absolute error was 0.33 eV (29% of the mean size) in rev-vdW-DF2, 0.49 (43%) in r²SCAN+rVV10, 0.33 (29%) in optB88-vdW and 0.29 (25%) in RPBE. In rev-vdW-DF2, all of them were too strong. RPBE's error is mostly that of NH₃ and two alkanes, which it binds too weakly or not at all. In rev-vdW-DF2, 7 differences between them of over 0.2 eV (0.61 on average) were 25% off, and 100% had the right sign. So rev-vdW-DF2 missed our pass mark (0.2 eV and 25%, with differences under 50% off and 85% right in sign). Trends between faces are barely tested. No measured case had a halogen, a precursor or a large ligand, or was on Mo or a compound.", "That check is of clean faces. Among spectators only two values were checked, water's binding among O on Ru and CO's barrier to burning among O on Rh (with 0.44 of a layer, against the measured 0.5), and the mean absolute error was 0.18 eV (20% of the mean size) in rev-vdW-DF2, 0.33 (37%) in r²SCAN+rVV10, 0.18 (21%) in optB88-vdW and 0.27 (30%) in RPBE. These are too few for a pass.", "A lower arrangement may exist. A fragment that is no step's reactant has seldom had such a start.", "Of 161 random states and tops on covered faces, a search twice as long from another seed found one lower by over 0.1 eV for 29 (18%), by 1.12 eV at most, and only a higher one for 25. It found one for 1 of the 2 that had none.", "In 14 random cases with no spin in the narrower cells, VASP's r²SCAN+rVV10 gave the saddles' heights over their two ends within 0.008 eV of this program's on average (1.0% of their mean size), and 0.04 eV at worst."], "search": "The learned potential PET-MAD relaxed 32 starts, and then 16 changes to the lowest. The starts brought the free molecule down onto the layer, so a lower form may lie behind a barrier. Another learned potential relaxed the lowest again, with more starts. DFT relaxed 5 of the proposed structures.", "reaction": "SiH4(g) → SiH4*", "its_energy_eV": {"covered": {"rev-vdW-DF2": -0.26, "r²SCAN+rVV10": -0.26, "optB88-vdW": -0.32, "RPBE": 0.13, "range": "0.45 eV, 186% of their mean size (0.06 eV without RPBE)", "signs": "differ, but only by RPBE's"}, "clean": {"rev-vdW-DF2": -0.42, "r²SCAN+rVV10": -0.51, "optB88-vdW": -0.37, "RPBE": 0.14}}, "rise_from_the_clean_face_eV": {"rev-vdW-DF2": 0.15, "r²SCAN+rVV10": 0.24, "optB88-vdW": 0.05, "RPBE": -0.01, "range": "0.25 eV, 222% of their mean size (0.19 eV without RPBE)", "signs": "too near zero to tell"}, "in_rev-vdW-DF2": {"bonded": "no bond to the slab", "bonded_on_the_clean_face": "Si to 1 Rh; H to 1 Rh", "bonds_to_the_slab_Å": "none, and the nearest contact is 3.25 Å", "own_bonds_Å": {"Si1–H2": 1.49, "Si1–H3": 1.49, "Si1–H4": 1.49, "Si1–H5": 1.49}, "bader_charge_e": -0.03, "bader_charges_e": {"Si1": 2.61, "H2": -0.67, "H3": -0.66, "H4": -0.65, "H5": -0.66}, "work_function_eV": {"the_layer_alone": 4.66, "with_it": 4.65}, "wavenumbers_cm-1": "46 51 64 112 139 154 863 874 878 935 937 2152 2158 2164 2168", "structure_Å": "Si1 0.00 0.00 4.60; H2 0.03 -1.11 3.61; H3 0.80 1.15 4.09; H4 0.59 -0.47 5.89; H5 -1.41 0.43 4.83"}, "notes": ["SiH4* is bound differently on the clean face (Si to 1 Rh; H to 1 Rh), so the two faces' values are of unlike states."], "run_times": ["a search for a fragment's layers with the learned potential PET-MAD (132 atoms): 6,828 s on 16 vCPUs (AMD EPYC).", "anneals by molecular dynamics, and relaxations with a learned potential, and not DFT (116 atoms): 104 s on one shared H100.", "relaxations with a learned potential, and not DFT, 2 runs (116 to 121 atoms): 1 to 6 s each on one shared H100.", "rev-vdW-DF2 relaxation of a slab in our DFT code, 9 runs (116 to 121 atoms): 104 to 827 s each on 16 vCPUs (AMD EPYC, Intel Xeon).", "rev-vdW-DF2 single point on a slab in our DFT code, with a search for lower electronic states, 4 runs (116 to 121 atoms): 54 to 609 s each on 16 vCPUs (AMD EPYC, Intel Xeon).", "a search for a fragment's poses with the learned potential PET-MAD (121 atoms): 355 s on 16 vCPUs (Intel Xeon).", "r²SCAN+rVV10 single point on a slab in our DFT code, with a search for lower electronic states, 2 runs (116 to 121 atoms): 153 to 554 s each on 16 vCPUs (AMD EPYC, Intel Xeon).", "optB88-vdW single point on a slab in our DFT code, with a search for lower electronic states, 2 runs (116 to 121 atoms): 38 to 109 s each on 16 vCPUs (AMD EPYC, Intel Xeon).", "RPBE single point on a slab in our DFT code, with a search for lower electronic states, 2 runs (116 to 121 atoms): 56 to 130 s each on 16 vCPUs (Intel Xeon).", "rev-vdW-DF2 force constants of an adsorbate by finite differences in our DFT code (121 atoms): 598 s on 16 vCPUs (AMD EPYC)."]}